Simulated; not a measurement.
{"material": "amorphous SiO₂/largely crystalline HfO₂ with an oxide layer of 50% Yb and 50% Zr, at 3.6×10¹⁴ cations/cm²", "family": "thinner and thicker dipole layers between amorphous silica and largely crystalline hafnia", "design": {"dopant": "Zr", "codopant": "Yb", "share": 50, "cations": 4}, "added_cations_1e14_per_cm2": {"Yb": 1.81, "Zr": 1.81}, "method": "Learned potentials made this structure. NEP89 quenched the two films, and PET-MAD relaxed them, and then, with every mass set to 25 u, melted the middle of the stack at 5000 K, held it at 3200 K for 4.5 ps, cooled it to 1400 K in 9 ps and then to 100 K, and relaxed it. r²SCAN in VASP at 420 eV (PAW, Γ point, dipole correction) then relaxed it for up to 12 steps, towards 0.12 eV/Å. Atoms tagged 0 stayed where the potentials put them, and those tagged 2 moved as one body. A threshold shift is the vacuum step of a blank, which is the same stack with a layer of HfO₂, less this stack's. The learned potential is poor for open 4f shells, so it melted Lu in place of Yb, and only the DFT relaxation tells the two apart. There Yb is trivalent, with its 4f electrons held in the core, so their levels are left out of the gap. Our DFT code has no PAW file of Eu, Gd or Yb with 4f in the core, so VASP calculated these cells. The undoped ones are our DFT code's. The blank's layer has as many cations as this one. What HSE06 adds to the blank is taken from a blank with eight. No cell was tested for whether bonds still join the silica to the hafnia.", "check_against_measurements": "At this dose the method failed its check. With La, Al and Y, mean shifts from the blank were 0.165 V off, where predicting no shift gives 0.166, though the three came out in the measured order. From the stack with no layer, which wasn't the check's zero, they were 0.05 V off. The measured values were interpolated or scaled from other doses, and the other elements and quantities are unchecked at this one. No measured shift was compared for Yb. No measured shift was compared for Zr.", "limits": "There is no silicon channel, gate metal or fixed charge, and the layer was put at the interface by hand. The potentials have no explicit long-range electrostatics. PET-MAD's energies favour large dipoles more than r²SCAN's do, so it probably exaggerates differences between layers. The slab's free faces can set its gap. The melt's height is fixed by an assumed volume for each oxide, which the added thickness mostly repeats.", "note": "This is one small glass. Its step scatters from glass to glass by 0.6 to 1.2 V, depending on the layer, so only the mean of many is a prediction. A state's shares are of its weight inside VASP's PAW spheres, and another division would give other shares.", "zero_of_the_shifts": "The blank only adds HfO₂ to HfO₂, which should shift nothing, yet its vacuum step lies 0.21 ± 0.05 V from that of the stack with no layer, for an unknown cause. So the zero of these shifts is unsure by about that much, and those from the blank were mostly more negative than the measured ones. This layer's mean shift is negative from the blank and positive from the stack with no layer, so the calculation doesn't show which way it moves a threshold.", "threshold_shift_of_all_cells_V": {"mean": -0.121, "standard_error": 0.069, "cells": 128, "mean_from_the_stack_with_no_layer": 0.092}, "r2SCAN": {"vacuum_step_hafnia_less_silica_eV": -1.494, "slab_gap_eV": 4.594, "highest_filled_state_shares": {"O": 0.95, "Si": 0.0, "Hf": 0.05, "Yb": 0.0, "Zr": 0.0}, "lowest_empty_state_shares": {"O": 0.15, "Si": 0.0, "Hf": 0.84, "Yb": 0.0, "Zr": 0.01}, "threshold_shift_V": 0.224, "largest_force_left_eV_per_angstrom": 0.081, "dopants": {"Yb": {"effective_coordination_number": 4.34, "oxygen_bond_angstrom": 2.147, "share_of_its_oxygens_on_Si": 0.75, "share_of_its_oxygens_on_Hf": 0.5}, "Zr": {"effective_coordination_number": 4.17, "oxygen_bond_angstrom": 2.002, "share_of_its_oxygens_on_Si": 0.75, "share_of_its_oxygens_on_Hf": 0.12}}, "Si_O_Si_bridges": 42, "oxygens_on_one_Si": 12, "O_O_bonds": 0}, "structure_from_the_learned_potentials": {"cell_angstrom": [10.5, 10.5, 28.0], "elements": "O O Si Si O O O O O Si O O O Si Si Si O O Si O Si O O Si O Si O Si O O O O O O O Si Si O Si O Si Si Si O O O Si Si O Si O O O O Si O O Si O O O O O O Si O O O O O Si O Hf O O O O Hf Hf Hf O O O O O Hf O Hf O Hf O O O O Hf Hf O O Hf O O O Hf Hf Hf O O O O Hf O O Hf O O Hf Hf O O O O O O O O Hf O Hf O O O O Hf O O O Hf Hf O Hf O O Hf O Yb O Zr Yb O O O Zr O O O", "tags": "01011100010100111110101100111011011000000010000101000001101110110101001122121222111121212111222212121112122211222112112212211112111212212221121211111111111", "positions_angstrom": [[4.548, 9.423, 6.286], [9.86, 3.544, 9.295], [1.286, 8.733, 8.895], [0.605, 2.589, 9.705], [9.925, 1.625, 14.073], [2.997, 9.678, 12.528], [8.358, 1.677, 8.456], [8.595, 7.397, 7.749], [8.01, 4.345, 7.561], [4.272, 6.694, 10.224], [7.079, 8.586, 5.796], [0.316, 1.757, 11.049], [4.397, 6.359, 8.673], [4.321, 5.8, 7.176], [6.667, 8.497, 14.322], [3.683, 8.818, 15.339], [9.351, 8.373, 10.518], [7.418, 5.253, 12.267], [8.924, 5.442, 11.7], [0.946, 1.65, 8.438], [9.374, 7.238, 9.27], [2.76, 8.645, 8.207], [5.928, 1.424, 9.691], [3.441, 0.735, 12.308], [8.089, 6.135, 5.57], [7.242, 4.876, 6.216], [5.716, 6.515, 10.868], [4.397, 1.984, 9.792], [6.708, 7.798, 12.864], [6.336, 0.711, 5.314], [3.669, 8.128, 10.629], [4.285, 3.388, 10.629], [6.229, 2.314, 7.353], [4.994, 5.769, 13.355], [5.093, 8.821, 14.608], [0.662, 1.818, 6.827], [0.393, 9.435, 6.22], [3.767, 2.085, 8.288], [6.037, 2.273, 5.756], [2.039, 2.406, 6.251], [8.977, 3.139, 8.025], [6.831, 1.205, 8.354], [2.39, 8.755, 11.375], [0.237, 0.528, 5.921], [6.647, 10.227, 7.733], [4.456, 2.57, 5.615], [3.451, 2.866, 6.87], [10.133, 8.069, 11.96], [1.895, 8.942, 5.778], [2.896, 4.166, 11.037], [9.952, 2.892, 6.742], [6.951, 3.549, 5.244], [3.434, 4.455, 7.152], [9.718, 8.455, 5.627], [8.378, 7.651, 6.162], [3.529, 0.957, 10.7], [1.818, 3.618, 9.979], [3.227, 8.516, 6.633], [7.462, 9.932, 14.445], [2.261, 4.113, 12.546], [4.72, 1.168, 13.163], [3.613, 6.975, 6.306], [2.23, 1.544, 13.102], [3.168, 5.728, 10.881], [6.135, 9.835, 6.235], [8.908, 5.902, 10.091], [0.512, 7.299, 9.071], [2.933, 10.287, 15.353], [0.296, 9.447, 7.833], [5.799, 5.492, 6.61], [6.191, 6.309, 12.411], [1.509, 9.55, 10.255], [1.459, 0.144, 21.226], [5.294, 8.898, 20.747], [3.958, 8.714, 16.976], [0.09, 0.147, 22.699], [2.803, 7.447, 15.15], [9.296, 1.893, 22.327], [1.458, 7.144, 21.225], [9.296, 8.892, 22.329], [9.164, 3.669, 18.972], [9.204, 7.344, 18.39], [8.948, 1.983, 17.078], [9.385, 9.734, 16.543], [5.339, 7.147, 22.705], [7.576, 6.919, 17.185], [8.151, 0.143, 22.755], [5.018, 5.386, 18.632], [2.571, 1.894, 20.943], [10.3, 5.434, 18.566], [6.467, 1.89, 17.124], [6.432, 0.196, 19.117], [0.091, 7.146, 22.7], [8.15, 3.644, 22.753], [4.043, 8.892, 22.33], [6.707, 7.144, 21.231], [6.384, 5.237, 17.129], [0.043, 5.399, 20.742], [2.464, 0.195, 17.43], [7.819, 1.894, 20.943], [1.382, 8.907, 17.229], [1.181, 0.197, 19.08], [7.745, 3.614, 17.547], [1.458, 3.644, 21.226], [5.208, 8.861, 18.656], [8.15, 7.143, 22.756], [5.339, 0.146, 22.704], [7.82, 5.395, 20.942], [9.145, 0.154, 18.938], [5.069, 1.883, 18.615], [7.821, 8.893, 20.943], [5.339, 3.646, 22.705], [4.043, 5.393, 22.331], [9.801, 4.158, 12.114], [1.172, 3.673, 19.005], [4.044, 1.892, 22.332], [7.765, 0.248, 17.484], [7.363, 7.414, 15.304], [0.044, 8.898, 20.743], [5.293, 5.398, 20.748], [3.948, 0.088, 18.785], [0.09, 3.645, 22.698], [2.898, 3.644, 22.753], [3.906, 7.168, 18.921], [1.148, 7.132, 19.085], [10.351, 1.949, 18.61], [3.913, 3.622, 18.79], [6.708, 0.143, 21.232], [6.753, 8.947, 17.327], [6.434, 3.604, 19.113], [6.438, 7.065, 19.024], [2.899, 0.143, 22.754], [2.48, 7.098, 17.459], [0.043, 1.898, 20.741], [2.572, 8.894, 20.939], [3.76, 1.873, 16.969], [9.295, 5.394, 22.328], [6.707, 3.644, 21.231], [5.292, 1.899, 20.747], [2.491, 3.71, 17.293], [2.785, 3.736, 15.227], [2.898, 7.143, 22.753], [10.362, 8.992, 18.561], [2.571, 5.394, 20.941], [3.126, 5.5, 14.104], [1.271, 1.87, 17.117], [0.484, 2.675, 12.759], [3.62, 1.821, 14.789], [3.69, 5.463, 17.049], [9.958, 9.25, 13.041], [1.269, 7.742, 11.964], [9.394, 10.307, 14.568], [9.545, 6.691, 12.536], [1.196, 5.446, 17.105], [8.887, 5.261, 17.032]]}, "structure_after_r2SCAN": {"cell_angstrom": [10.5, 10.5, 28.0], "elements": "O O Si Si O O O O O Si O O O Si Si Si O O Si O Si O O Si O Si O Si O O O O O O O Si Si O Si O Si Si Si O O O Si Si O Si O O O O Si O O Si O O O O O O Si O O O O O Si O Hf O O O O Hf Hf Hf O O O O O Hf O Hf O Hf O O O O Hf Hf O O Hf O O O Hf Hf Hf O O O O Hf O O Hf O O Hf Hf O O O O O O O O Hf O Hf O O O O Hf O O O Hf Hf O Hf O O Hf O Yb O Zr Yb O O O Zr O O O", "tags": "01011100010100111110101100111011011000000010000101000001101110110101001122121222111121212111222212121112122211222112112212211112111212212221121211111111111", "positions_angstrom": [[4.548, 9.423, 6.286], [9.857, 3.539, 9.299], [1.286, 8.733, 8.895], [0.575, 2.553, 9.723], [9.929, 1.624, 14.081], [2.989, 9.672, 12.533], [8.358, 1.677, 8.456], [8.595, 7.397, 7.749], [8.01, 4.345, 7.561], [4.247, 6.666, 10.224], [7.079, 8.586, 5.796], [0.247, 1.718, 11.06], [4.397, 6.359, 8.673], [4.321, 5.8, 7.176], [6.61, 8.494, 14.304], [3.623, 8.85, 15.335], [9.349, 8.375, 10.52], [7.414, 5.23, 12.299], [8.915, 5.443, 11.712], [0.946, 1.65, 8.438], [9.372, 7.238, 9.272], [2.76, 8.645, 8.207], [5.928, 1.431, 9.691], [3.447, 0.723, 12.31], [8.089, 6.135, 5.57], [7.242, 4.876, 6.216], [5.673, 6.426, 10.888], [4.396, 1.986, 9.792], [6.637, 7.759, 12.863], [6.336, 0.711, 5.314], [3.674, 8.105, 10.656], [4.276, 3.391, 10.634], [6.229, 2.314, 7.353], [4.962, 5.703, 13.375], [5.041, 8.822, 14.611], [0.662, 1.818, 6.827], [0.393, 9.435, 6.22], [3.767, 2.085, 8.288], [6.037, 2.273, 5.756], [2.039, 2.406, 6.251], [8.977, 3.139, 8.025], [6.831, 1.205, 8.354], [2.385, 8.742, 11.379], [0.237, 0.528, 5.921], [6.647, 10.227, 7.733], [4.456, 2.57, 5.615], [3.451, 2.866, 6.87], [10.122, 8.068, 11.967], [1.895, 8.942, 5.778], [2.884, 4.158, 11.055], [9.952, 2.892, 6.742], [6.951, 3.549, 5.244], [3.434, 4.455, 7.152], [9.718, 8.455, 5.627], [8.378, 7.651, 6.162], [3.537, 0.95, 10.705], [1.792, 3.555, 10.05], [3.227, 8.516, 6.633], [7.415, 9.924, 14.39], [2.284, 4.12, 12.579], [4.709, 1.164, 13.184], [3.613, 6.975, 6.306], [2.231, 1.546, 13.082], [3.101, 5.718, 10.831], [6.135, 9.835, 6.235], [8.898, 5.908, 10.105], [0.512, 7.299, 9.071], [2.9, 10.332, 15.361], [0.296, 9.447, 7.833], [5.799, 5.492, 6.61], [6.157, 6.252, 12.427], [1.517, 9.545, 10.258], [1.339, 0.194, 21.192], [5.174, 8.948, 20.713], [3.893, 8.726, 16.967], [-0.03, 0.198, 22.665], [2.732, 7.488, 15.141], [9.176, 1.944, 22.293], [1.338, 7.194, 21.191], [9.176, 8.942, 22.295], [9.074, 3.712, 18.955], [9.122, 7.394, 18.375], [8.852, 2.023, 17.082], [9.305, 9.765, 16.553], [5.219, 7.197, 22.671], [7.497, 6.962, 17.197], [8.031, 0.194, 22.721], [4.92, 5.434, 18.611], [2.451, 1.944, 20.909], [10.213, 5.482, 18.542], [6.375, 1.93, 17.119], [6.335, 0.252, 19.097], [-0.029, 7.197, 22.666], [8.03, 3.695, 22.72], [3.923, 8.943, 22.296], [6.587, 7.194, 21.198], [6.302, 5.291, 17.14], [-0.076, 5.45, 20.708], [2.376, 0.251, 17.424], [7.699, 1.944, 20.909], [1.322, 8.955, 17.224], [1.085, 0.244, 19.055], [7.659, 3.662, 17.545], [1.338, 3.694, 21.192], [5.117, 8.905, 18.632], [8.03, 7.193, 22.722], [5.219, 0.196, 22.67], [7.7, 5.445, 20.908], [9.057, 0.195, 18.924], [4.977, 1.931, 18.595], [7.701, 8.944, 20.909], [5.219, 3.696, 22.672], [3.923, 5.444, 22.298], [9.817, 4.169, 12.117], [1.072, 3.721, 18.986], [3.924, 1.943, 22.298], [7.677, 0.294, 17.495], [7.306, 7.438, 15.316], [-0.076, 8.948, 20.709], [5.173, 5.449, 20.714], [3.863, 0.126, 18.755], [-0.03, 3.696, 22.664], [2.778, 3.695, 22.72], [3.811, 7.208, 18.904], [1.052, 7.176, 19.057], [10.253, 1.994, 18.593], [3.822, 3.672, 18.765], [6.588, 0.193, 21.198], [6.674, 8.996, 17.328], [6.334, 3.646, 19.093], [6.337, 7.117, 19.006], [2.779, 0.194, 22.72], [2.396, 7.137, 17.449], [-0.076, 1.949, 20.707], [2.452, 8.944, 20.905], [3.664, 1.92, 16.972], [9.175, 5.444, 22.294], [6.587, 3.695, 21.198], [5.172, 1.95, 20.714], [2.4, 3.752, 17.29], [2.689, 3.748, 15.237], [2.778, 7.194, 22.719], [10.275, 9.042, 18.526], [2.451, 5.444, 20.907], [3.086, 5.513, 14.144], [1.181, 1.917, 17.117], [0.478, 2.665, 12.754], [3.594, 1.857, 14.785], [3.6, 5.505, 17.026], [9.952, 9.252, 13.051], [1.257, 7.738, 11.973], [9.344, 10.313, 14.563], [9.514, 6.702, 12.552], [1.112, 5.484, 17.093], [8.795, 5.306, 17.047]]}, "run_times": ["melt and quench of 2 cells with the learned potential PET-MAD, 64 runs (155 atoms): 2,494 to 3,785 s each on 4 vCPUs (AMD EPYC, Intel Xeon).", "r²SCAN relaxation in VASP, 128 runs (155 atoms): 905 to 5,719 s each on 16 vCPUs (AMD EPYC, Intel Xeon).", "HSE06 single point in VASP, 4 runs (155 atoms): 1,157 to 1,692 s each on 16 vCPUs (AMD EPYC, Intel Xeon)."]}